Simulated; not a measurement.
{"formula": "Ba2NiWO6", "space_group": "Fm-3m", "property": "relaxed structure and ground state", "method": {"name": "r²SCAN+rVV10", "program": "dft", "spin_orbit_shift_from": {"band gap": "r²SCAN+rVV10+SOC", "formation energy": "r²SCAN+rVV10+SOC"}, "in_general": "The crystal is relaxed with density functional theory in a plane-wave PAW code, using r²SCAN+rVV10, with spin. That is r²SCAN, a meta-GGA functional, with the nonlocal rVV10 term for dispersion forces. DFT starts from a learned potential's guess (PET-MAD or PET-OMat) where that lies near the starting structure, and from the starting structure too where the guess goes far. A few collinear magnetic orders are tried wherever a moment survives, and the relaxation keeps the starting symmetry unless such an order lowers it. All this is at 0 K, for perfectly ordered crystals, without zero-point energy, spin–orbit coupling or a Hubbard U."}, "structure": {"cell": {"a": 8.039}, "sites": [["Ba", "8c", 0.25, 0.25, 0.25], ["Ni", "4a", 0, 0, 0], ["W", "4b", 0.5, 0.5, 0.5], ["O", "24e", 0.2603, 0, 0]], "relaxed_in": "r²SCAN+rVV10", "starting_structure": "a measured one from the Crystallography Open Database", "before_relaxation": {"space_group": "Fm-3m", "cell": {"a": 8.064}, "sites": [["Ba", "8c", 0.25, 0.25, 0.25], ["Ni", "4a", 0, 0, 0], ["W", "4b", 0.5, 0.5, 0.5], ["O", "24e", 0.253, 0, 0]]}}, "values": {"volume_Å3_per_atom": 12.99, "density_g_per_cm3": 7.84, "formation_energy_eV_per_atom": -2.694, "cohesive_energy_eV_per_atom": 6.18, "band_gap_eV": 3.04, "least_direct_gap_eV": 3.04, "formation_energy_with_spin_orbit_eV_per_atom": -2.688, "band_gap_with_spin_orbit_eV": 2.97, "magnetic_order": "antiferromagnetic", "net_spin_moment_μB_per_formula_unit": 0.0, "largest_atomic_spin_moment_μB": 1.67}, "measured": ["Measured at an unlisted temperature: a = 8.064 Å (Nomura and Kawakubo, Journal of the Physical Society of Japan 17, 1771, 1962; COD 1541639). The relaxed volume is 0.9% smaller. In the measured cell, the relaxed fractional coordinates put every atom within 0.06 Å of its measured place."], "notes_on_the_results": {"notes": ["Relaxed Ba₂NiWO₆: space group Fm-3m, 10 atoms in the primitive cell, 12.99 Å³ per atom, 7.84 g/cm³", "Neighbours: Ba has 12 O at 2.84 Å [BaO₁₂ cuboctahedron]. Ni has 6 O at 2.09 Å [NiO₆ octahedron]. W has 6 O at 1.93 Å [WO₆ octahedron]. O has 1 W at 1.93 Å, 1 Ni at 2.09 Å (W–O–Ni 180°) and 4 Ba at 2.84 Å. The shortest Ba–Ni distance is 3.48 Å and Ba–W 3.48 Å.", "Formation energy: −2.694 eV per atom, from bcc Ba (space group Im-3m), ferromagnetic fcc Ni (space group Fm-3m), bcc W (space group Im-3m) and O₂ molecules.", "Magnetism: antiferromagnetic, with no net moment. Spins are opposed in half of the Ni–Ni pairs at 5.68 Å and in all at 8.04 Å. The spins form alternating (111) layers, 4.6 Å apart. The moments within atomic spheres, whose radii are about 0.4 of each atom's shortest bond and so grow with it, are Ni ±1.67, O ±0.04 μB.", "This is the lowest state found from four collinear starts. On the structure relaxed from parallel spins, rougher runs with fewer k-points give the states these energies in meV per Ni, by the share of Ni–Ni pairs that are opposed: this order (half at 5.68 Å), −22; 2/3 at 5.68 Å, −1.2; parallel, 0; no moments, +1656. With the full k-points, and relaxed only where that promised a gain, this state lies 22 meV per Ni below parallel spins. Relaxing this order promised next to no gain, so its structure is the one to which the parallel start relaxed. In the list, the state at +1656 is a metal.", "Band gap (r²SCAN+rVV10): 3.04 eV, direct. That is in the zone of the magnetic cell, which is twice as large as the crystal's primitive cell and folds its bands.", "Band gap in r²SCAN+rVV10, with spin–orbit coupling: 2.97 eV, against 3.04 eV without it.", "Spin moments in μB with the coupling (and without it, on the same k-mesh), given without their signs, and started from the ground state's own along c: Ni 1.67 (1.67). Orbital moments aren't counted.", "In r²SCAN+rVV10 the coupling raises the formation energy by 0.006 eV per atom, to −2.688."]}, "run_times": {"this_calculation": ["r²SCAN+rVV10 single point, 8 runs: from 6 s (10 atoms, 4×4×4 k-mesh, spin-polarised) to 23 s (20 atoms, 32 k-points, spin-polarised, light settings) on 4 vCPUs, summing to 2.0 min.", "r²SCAN+rVV10 single point (20 atoms, 256 k-points, spin-polarised): 12 s on 16 vCPUs (AMD EPYC).", "r²SCAN+rVV10 relaxation (10 atoms, 4×4×4 k-mesh, spin-polarised, 5 steps): 9 s on 4 vCPUs (AMD EPYC).", "r²SCAN+rVV10 single point with band energies, 2 runs (20 atoms, 256 k-points, spin-polarised): 14 s (bands at 59 k-points) and 15 s (bands at 46 k-points) on 16 vCPUs (AMD EPYC).", "r²SCAN+rVV10+SOC single point with band energies (20 atoms, 36 k-points, bands at 9 k-points): 55 s on 16 vCPUs (AMD EPYC).", "Together these used 34 vCPU-minutes."]}}